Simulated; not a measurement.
{"formula": "Sr4Bi2O9", "space_group": "P2_1/c", "property": "point defect", "of": {"defect": "W on Bi's site", "site": ["Bi", "4e", 0.3303, 0.5069, 0.8376]}, "method": {"name": "r²SCAN supercell at one k-point, searched from several starting structures in PBEsol, relaxed in VASP, given its energies by single points in our DFT code, corrected for its size, and set against HSE06's band edges", "program": "VASP 6.6.1 for the supercells' structures, with our DFT code for their energies, our DFT code for the band edges and the permittivity, and pydefect 0.10.1 for the correction", "known_error": "Twenty donors' levels were 0.15 eV from measured ones on average, but the seven deeper than 0.1 eV were 0.4 off and the worst 1.4; formation energies were 0.5 eV off for Schottky and Frenkel pairs, nearly all in halides, and a like calculation of neutral oxygen vacancies was 0.8 eV off. All those tests but the oxygen vacancies' had VASP's energies for the supercells, and not our DFT code's. The cells weren't relaxed again in our DFT code, which would usually change the energies only slightly."}, "notes": ["Each charge's spin was chosen at a k-point that splits degenerate levels, and in PBEsol unless another came close there, so a higher one may be the true one. Only the nearest neighbours are listed, so longer bonds may be left out.", "Spin–orbit coupling is left out, though it is strong in the 5d shell of W, so any level or spin that involves that shell is less sure.", "The remaining notes are on the crystal's structure and ground state.", "The gap in r²SCAN is typically 20 to 30% too narrow, by our tests."], "caution": "Some of these results are doubtful; see the notes after them.", "values": {"host_band_gap_eV": 2.36, "stable_charges": null, "transition_levels": [{"charges": "+1/0", "above_valence_band_eV": null, "below_conduction_band_eV": null}], "formation_energy_with_fermi_level_at_valence_band_top_eV": {"+1": -1.65, "0": null}, "formation_energy_with_fermi_level_in_mid_gap_eV": -0.47, "growth_for_these_energies": {"chemical_potentials_from_elements_at_0_K_eV": {"W": -9.05, "Bi": -2.15}, "in_equilibrium_with": ["solid Sr₆Bi₂O₁₁ (structure by analogy)", "solid Sr₂Bi₂O₅ from the Materials Project", "solid Sr₃WO₆ from the Materials Project"]}}, "structure": {"cell": {"a": 8.45, "b": 6.124, "c": 19.716, "beta": 114.96}, "sites": [["Sr", "4e", 0.0718, 0.0525, 0.8293], ["Sr", "4e", 0.1592, 0.001, 0.6673], ["Sr", "4e", 0.2499, 0.5528, 0.0097], ["Sr", "4e", 0.4177, 0.0477, 0.1667], ["Bi", "2a", 0, 0, 0], ["Bi", "2b", 0.5, 0, 0], ["Bi", "4e", 0.3303, 0.5069, 0.8376], ["O", "4e", 0.0912, 0.2107, 0.5548], ["O", "4e", 0.143, 0.6637, 0.5986], ["O", "4e", 0.1518, 0.0513, 0.3792], ["O", "4e", 0.194, 0.1896, 0.2462], ["O", "4e", 0.2166, 0.7133, 0.2788], ["O", "4e", 0.2256, 0.5388, 0.4666], ["O", "4e", 0.4623, 0.0336, 0.6907], ["O", "4e", 0.4697, 0.2046, 0.9065], ["O", "4e", 0.4967, 0.7176, 0.9353]], "relaxed_in": "r²SCAN", "starting_structure": "a guess, made by putting other elements into another crystal's structure, and relaxing or resizing it with learned potentials"}, "ground_state": {"method": "r²SCAN", "program": "our DFT code", "energy_above_hull_meV_per_atom": 0, "magnetic_order": "none"}, "notes_on_the_results": {"notes": ["Charges from +1 to −1 were calculated, in a supercell of 120 atoms whose images lie 10.4 Å apart. There, at one mean-value k-point, away from Γ, VASP relaxed 13 defect structures with PBEsol, and then, with r²SCAN, the best at each charge that the defect held. A relaxation stops, often at its first step in the second functional, once it is predicted to gain under 4 meV more in the first or 8 meV in the second, and that gain is counted. One that runs out of steps may have up to 50 meV left. The size correction (after Kumagai and Oba) uses a static permittivity of 16 to 25 by axis. Of three sites it is on the one that is lowest at a charge of +1, by 0.29 and 0.84 eV in PBEsol. Its other charges were started only there, and on another site its levels may differ.", "Aligned by the mean electrostatic potential, HSE06's valence-band top lies 0.78 eV below r²SCAN's, and its conduction-band bottom 0.15 eV above r²SCAN's, whose gap is 1.43 eV with the supercell's settings. These values leave out spin–orbit coupling, which widens the ground state's gap by 0.03 eV. Unless it is said below, a deep level stays put while those edges move, so its depth changes by that edge's shift.", "The formation energies and levels are from single points in our DFT code with r²SCAN, at the same k-point, on the structures that VASP relaxed: the perfect cell's and the defect's at charges of +1, 0 and −1. The elements' energies are our DFT code's too, as the chemical potentials are. The structures, the spins, the orbitals that decide which states count and the trapped electron's binding are VASP's. So are r²SCAN's own gap and band edges above.", "The level (+1/0) isn't settled: at a charge of 0, the search for a trapped electron found only one that has at most a quarter of its orbital on any one atom, and whose depth this method can't give. Such a carrier can still be a small polaron that one atom shares with its neighbours. By r²SCAN or r²SCAN+rVV10, with the self-interaction taken out, most that we examined had over two thirds of their orbital on seven atoms. At a charge of −1 the electron has a wide orbital made of the band's own states, so that electron's energy is counted from the conduction-band bottom, and moves with it from r²SCAN to HSE06.", "At a charge of +1, it has 6 O at 1.84 to 2.21 Å, where Bi had 6 O at 2.03 to 2.30 Å. At a charge of −1, it has 6 O at 1.85 to 2.25 Å, where Bi had 6 O at 2.03 to 2.30 Å.", "By these energies the crystal can't form from O₂ at 1000 K and 1 bar (−1.10 eV for O), so the growth that needs the least of that gas is taken, whether or not it is the best.", "Where W has a partly filled d or f shell, its levels are less sure, since r²SCAN misplaces such a shell. At a charge of −1 the extra electrons spread widely from each of the search's usual starting structures that settled in PBEsol, whose conduction band lies too low. So four distorted starting structures were relaxed again at a k-point where that band lies 0.20 eV higher. None gave a settled structure with those electrons localised in the gap. A DX centre isn't ruled out.", "These further numbers aren't settled. A state at a charge of 0 isn't counted, since a carrier might trap itself more deeply. If it is counted, then by r²SCAN's own states, at +1, 0 and −1, (+1/−1) lies 0.24 eV below the conduction-band bottom, and the metastable (+1/0) lies 0.13 eV below the conduction-band bottom. A carrier in a wide orbital is counted from its band edge there, and moves with it from r²SCAN to HSE06. The energy of an electron in a wide orbital depends on the cell. At its one k-point, the perfect crystal's lowest empty level lies 0.06 eV above the conduction-band bottom. At a charge of 0 the search for a trapped electron found one that is bound by 0.54 eV, but only 18% of it lies on its leading atom. The distortion that traps the electron costs 0.68 eV, so that its light would peak at 1.13 eV.", "At a charge of −1, but for the move of the conduction-band bottom to HSE06's, electrons are bound hardly more deeply than in the perfect crystal, if at all, and may lie on the host. So that charge isn't counted. Whether a charge more negative than 0 is stable isn't known, since that turns on an energy that this method can't give.", "These numbers aren't settled, and are only for information. The charges that came out stable are +1 and −1. With the Fermi level at the valence-band top, the formation energy came out at 0.68 eV or less at a charge of 0 and 2.59 eV at −1. A bound isn't a run's energy, but that of the next charge with a weakly bound carrier added. Counted from the valence-band top, the runs put the level (+1/−1) at 2.12 eV.", "With the Fermi level less than 1.65 eV above the valence-band top its energy is below zero, so it would form until it had pushed the Fermi level back."]}, "run_times": {"this_property": ["Our DFT code, r²SCAN single point (60 atoms, 12 k-points): 12 s on 16 vCPUs (Intel Xeon).", "Our DFT code, HSE06 single point with band energies (60 atoms, 8 k-points, bands at 3 k-points): 4.8 min on 32 vCPUs (Intel Xeon).", "Our DFT code, r²SCAN single point with band energies (60 atoms, 30 k-points, bands at 4 k-points): 33 s on 16 vCPUs (Intel Xeon).", "Our DFT code, r²SCAN DFPT Γ-point phonons, permittivity and Born charges with their ground state (60 atoms, 24 k-points, further k-points of its own for the field's response): 22 min on 16 vCPUs (Intel Xeon).", "pydefect, finite-size charge corrections, 17 runs: 2 to 4 s each on 4 vCPUs, summing to 46 s.", "Our DFT code, r²SCAN single point, 4 runs (120 atoms, 1 k-point): from 29 s to 5.5 min (spin-polarised) on 4 vCPUs (Intel Xeon), summing to 11 min.", "Its runs, timed or not, include those on the perfect crystal, and any on an element, but not those behind its hull of competing phases."]}}